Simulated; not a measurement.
{"series": "recombinative desorption, as the crystal changes (reaction: H* + H* → H₂(g); face: (110); cover of the other sites: none; site: two bonded surface atoms)", "what_changes": "the crystal", "about": "These values are gathered from the members' own records, and the series may have further members that aren't given here. A pair of members is compared in the methods that have both. The methods disagree on it if two put it in opposite orders, each by more than any stated margin, and it's otherwise too close to tell if one is within that margin. Signs are counted likewise. A percentage is null where the mean size is within the margin. Agreement between methods doesn't show that they're right.", "quantities": [{"quantity": "the barrier from the lowest earlier minimum on the surface to the saddle, in eV", "methods_and_checks": ["Plane-wave PAW DFT on slabs in the DFT code, with no zero-point terms. A learned potential proposed the structures, r²SCAN+rVV10 converged them, and any other method is a single point on those. This sort of step missed our check against measurements. Against 6 measured barriers to the desorption of H₂ from Si, Ge and diamond, and of HCl and HBr from Ge, with zero-point terms added and the lowest of our mechanisms for each, r²SCAN+rVV10 was off by 0.33 eV on average (15% of their mean size), and too high in 4. On the same structures the error was 0.34 eV (15%) in HSE06-D3(BJ), 0.43 eV (19%) in rev-vdW-DF2, 0.49 eV (21%) in RPBE. Of 8 differences over 0.3 eV between those cases, r²SCAN+rVV10 had the right sign in 8, and was off by 0.63 eV (39%) on average. Most of the references rest on desorption peaks with an assumed prefactor, and are uncertain by about 15%. The largest misses, on diamond, are each for one mechanism. RPBE has no dispersion term, so can put a state that dispersion binds, as it does a large adsorbed molecule, far too high. The methods' agreement is therefore also counted without it."], "members": [{"member": "AlSb, at two bonded surface atoms (Al–H and Sb–H)", "r²SCAN+rVV10": 0.97, "HSE06-D3(BJ)": 1.07, "rev-vdW-DF2": 0.91, "RPBE": 0.89, "ωB97M-V": 1.28}, {"member": "Al₀.₅Ga₀.₅As, at two bonded surface atoms (Ga–H and As–H)", "note": "Its own record lists a doubt.", "r²SCAN+rVV10": 1.37, "HSE06-D3(BJ)": 1.44, "rev-vdW-DF2": 1.27, "RPBE": 1.27, "ωB97M-V": 1.64}, {"member": "GaAs, at two bonded surface atoms (Ga–H and As–H)", "note": "Its own record lists a doubt.", "r²SCAN+rVV10": 1.38, "HSE06-D3(BJ)": 1.45, "rev-vdW-DF2": 1.28, "RPBE": 1.28, "ωB97M-V": 1.64}, {"member": "GaSb, at two bonded surface atoms (Ga–H and Sb–H)", "r²SCAN+rVV10": 1.13, "HSE06-D3(BJ)": 1.22, "rev-vdW-DF2": 1.04, "RPBE": 1.05, "ωB97M-V": 1.41}, {"member": "InAs, at two bonded surface atoms (In–H and As–H)", "r²SCAN+rVV10": 1.34, "HSE06-D3(BJ)": 1.43, "rev-vdW-DF2": 1.24, "RPBE": 1.24, "ωB97M-V": 1.66}, {"member": "InP, at two bonded surface atoms (In–H and P–H)", "note": "Its own record lists a doubt.", "r²SCAN+rVV10": 1.65, "HSE06-D3(BJ)": 1.74, "rev-vdW-DF2": 1.58, "RPBE": 1.56, "ωB97M-V": 1.96}, {"member": "InSb, at two bonded surface atoms (In–H and Sb–H)", "r²SCAN+rVV10": 1.12, "HSE06-D3(BJ)": 1.22, "rev-vdW-DF2": 1.02, "RPBE": 1.02, "ωB97M-V": 1.46}, {"member": "In₀.₅Ga₀.₅As, at two bonded surface atoms (Ga–H and As–H)", "note": "Its own record lists a doubt.", "r²SCAN+rVV10": 1.31, "HSE06-D3(BJ)": 1.39, "rev-vdW-DF2": 1.21, "RPBE": 1.19, "ωB97M-V": 1.58}, {"member": "In₀.₅Ga₀.₅P, at two bonded surface atoms (Ga–H and P–H)", "note": "Its own record lists a doubt.", "r²SCAN+rVV10": 1.61, "HSE06-D3(BJ)": 1.69, "rev-vdW-DF2": 1.54, "RPBE": 1.52, "ωB97M-V": 1.87}], "agreement": {"margin": 0.03, "all methods but RPBE": {"on_each_member's_sign": {"agree": 9, "disagree": 0}, "on_each_pair's_order": {"agree": 31, "disagree": 0, "too_close_to_tell": 5}}, "all methods": {"on_each_member's_sign": {"agree": 9, "disagree": 0}, "on_each_pair's_order": {"agree": 31, "disagree": 0, "too_close_to_tell": 5}}, "HSE06-D3(BJ) against r²SCAN+rVV10": {"on_each_member's_sign": {"agree": 9, "disagree": 0}, "on_each_pair's_order": {"agree": 31, "disagree": 0, "too_close_to_tell": 5}, "mean_difference": 0.0856, "mean_absolute_difference_as_percent_of_the_mean_size": 6.5, "mean_absolute_difference_in_changes_between_members_as_percent_of_their_mean_size": 5.1}, "rev-vdW-DF2 against r²SCAN+rVV10": {"on_each_member's_sign": {"agree": 9, "disagree": 0}, "on_each_pair's_order": {"agree": 32, "disagree": 0, "too_close_to_tell": 4}, "mean_difference": -0.0878, "mean_absolute_difference_as_percent_of_the_mean_size": 6.6, "mean_absolute_difference_in_changes_between_members_as_percent_of_their_mean_size": 6.7}, "ωB97M-V against r²SCAN+rVV10": {"on_each_member's_sign": {"agree": 9, "disagree": 0}, "on_each_pair's_order": {"agree": 31, "disagree": 0, "too_close_to_tell": 5}, "mean_difference": 0.291, "mean_absolute_difference_as_percent_of_the_mean_size": 22.1, "mean_absolute_difference_in_changes_between_members_as_percent_of_their_mean_size": 13.1}, "RPBE against r²SCAN+rVV10": {"on_each_member's_sign": {"agree": 9, "disagree": 0}, "on_each_pair's_order": {"agree": 32, "disagree": 0, "too_close_to_tell": 4}, "mean_difference": -0.0956, "mean_absolute_difference_as_percent_of_the_mean_size": 7.2, "mean_absolute_difference_in_changes_between_members_as_percent_of_their_mean_size": 5.3}}}, {"quantity": "the largest rise on the whole way from the reactants to the products, any desorption included, in eV", "methods_and_checks": ["Plane-wave PAW DFT on slabs in the DFT code, with no zero-point terms. A learned potential proposed the structures, r²SCAN+rVV10 converged them, and any other method is a single point on those. This sort of step missed our check against measurements. Against 6 measured barriers to the desorption of H₂ from Si, Ge and diamond, and of HCl and HBr from Ge, with zero-point terms added and the lowest of our mechanisms for each, r²SCAN+rVV10 was off by 0.33 eV on average (15% of their mean size), and too high in 4. On the same structures the error was 0.34 eV (15%) in HSE06-D3(BJ), 0.43 eV (19%) in rev-vdW-DF2, 0.49 eV (21%) in RPBE. Of 8 differences over 0.3 eV between those cases, r²SCAN+rVV10 had the right sign in 8, and was off by 0.63 eV (39%) on average. Most of the references rest on desorption peaks with an assumed prefactor, and are uncertain by about 15%. The largest misses, on diamond, are each for one mechanism. RPBE has no dispersion term, so can put a state that dispersion binds, as it does a large adsorbed molecule, far too high. The methods' agreement is therefore also counted without it."], "members": [{"member": "AlSb, at two bonded surface atoms (Al–H and Sb–H)", "r²SCAN+rVV10": 0.97, "HSE06-D3(BJ)": 1.07, "rev-vdW-DF2": 0.91, "RPBE": 0.89, "ωB97M-V": 1.28}, {"member": "Al₀.₅Ga₀.₅As, at two bonded surface atoms (Ga–H and As–H)", "note": "Its own record lists a doubt.", "r²SCAN+rVV10": 1.37, "HSE06-D3(BJ)": 1.44, "rev-vdW-DF2": 1.27, "RPBE": 1.27, "ωB97M-V": 1.64}, {"member": "GaAs, at two bonded surface atoms (Ga–H and As–H)", "note": "Its own record lists a doubt.", "r²SCAN+rVV10": 1.38, "HSE06-D3(BJ)": 1.45, "rev-vdW-DF2": 1.28, "RPBE": 1.28, "ωB97M-V": 1.64}, {"member": "GaSb, at two bonded surface atoms (Ga–H and Sb–H)", "r²SCAN+rVV10": 1.13, "HSE06-D3(BJ)": 1.22, "rev-vdW-DF2": 1.04, "RPBE": 1.05, "ωB97M-V": 1.41}, {"member": "InAs, at two bonded surface atoms (In–H and As–H)", "r²SCAN+rVV10": 1.34, "HSE06-D3(BJ)": 1.43, "rev-vdW-DF2": 1.24, "RPBE": 1.24, "ωB97M-V": 1.66}, {"member": "InP, at two bonded surface atoms (In–H and P–H)", "note": "Its own record lists a doubt.", "r²SCAN+rVV10": 1.65, "HSE06-D3(BJ)": 1.74, "rev-vdW-DF2": 1.58, "RPBE": 1.56, "ωB97M-V": 1.96}, {"member": "InSb, at two bonded surface atoms (In–H and Sb–H)", "r²SCAN+rVV10": 1.12, "HSE06-D3(BJ)": 1.22, "rev-vdW-DF2": 1.02, "RPBE": 1.02, "ωB97M-V": 1.46}, {"member": "In₀.₅Ga₀.₅As, at two bonded surface atoms (Ga–H and As–H)", "note": "Its own record lists a doubt.", "r²SCAN+rVV10": 1.31, "HSE06-D3(BJ)": 1.39, "rev-vdW-DF2": 1.21, "RPBE": 1.19, "ωB97M-V": 1.58}, {"member": "In₀.₅Ga₀.₅P, at two bonded surface atoms (Ga–H and P–H)", "note": "Its own record lists a doubt.", "r²SCAN+rVV10": 1.61, "HSE06-D3(BJ)": 1.69, "rev-vdW-DF2": 1.54, "RPBE": 1.52, "ωB97M-V": 1.87}], "agreement": {"margin": 0.03, "all methods but RPBE": {"on_each_member's_sign": {"agree": 9, "disagree": 0}, "on_each_pair's_order": {"agree": 31, "disagree": 0, "too_close_to_tell": 5}}, "all methods": {"on_each_member's_sign": {"agree": 9, "disagree": 0}, "on_each_pair's_order": {"agree": 31, "disagree": 0, "too_close_to_tell": 5}}, "HSE06-D3(BJ) against r²SCAN+rVV10": {"on_each_member's_sign": {"agree": 9, "disagree": 0}, "on_each_pair's_order": {"agree": 31, "disagree": 0, "too_close_to_tell": 5}, "mean_difference": 0.0856, "mean_absolute_difference_as_percent_of_the_mean_size": 6.5, "mean_absolute_difference_in_changes_between_members_as_percent_of_their_mean_size": 5.1}, "rev-vdW-DF2 against r²SCAN+rVV10": {"on_each_member's_sign": {"agree": 9, "disagree": 0}, "on_each_pair's_order": {"agree": 32, "disagree": 0, "too_close_to_tell": 4}, "mean_difference": -0.0878, "mean_absolute_difference_as_percent_of_the_mean_size": 6.6, "mean_absolute_difference_in_changes_between_members_as_percent_of_their_mean_size": 6.7}, "ωB97M-V against r²SCAN+rVV10": {"on_each_member's_sign": {"agree": 9, "disagree": 0}, "on_each_pair's_order": {"agree": 31, "disagree": 0, "too_close_to_tell": 5}, "mean_difference": 0.291, "mean_absolute_difference_as_percent_of_the_mean_size": 22.1, "mean_absolute_difference_in_changes_between_members_as_percent_of_their_mean_size": 13.1}, "RPBE against r²SCAN+rVV10": {"on_each_member's_sign": {"agree": 9, "disagree": 0}, "on_each_pair's_order": {"agree": 32, "disagree": 0, "too_close_to_tell": 4}, "mean_difference": -0.0956, "mean_absolute_difference_as_percent_of_the_mean_size": 7.2, "mean_absolute_difference_in_changes_between_members_as_percent_of_their_mean_size": 5.3}}}, {"quantity": "the reaction energy, in eV", "methods_and_checks": ["Plane-wave PAW DFT on slabs in the DFT code, with no zero-point terms. A learned potential proposed the structures, r²SCAN+rVV10 converged them, and any other method is a single point on those. This sort of step missed our check against measurements. Against 6 measured barriers to the desorption of H₂ from Si, Ge and diamond, and of HCl and HBr from Ge, with zero-point terms added and the lowest of our mechanisms for each, r²SCAN+rVV10 was off by 0.33 eV on average (15% of their mean size), and too high in 4. On the same structures the error was 0.34 eV (15%) in HSE06-D3(BJ), 0.43 eV (19%) in rev-vdW-DF2, 0.49 eV (21%) in RPBE. Of 8 differences over 0.3 eV between those cases, r²SCAN+rVV10 had the right sign in 8, and was off by 0.63 eV (39%) on average. Most of the references rest on desorption peaks with an assumed prefactor, and are uncertain by about 15%. The largest misses, on diamond, are each for one mechanism. RPBE has no dispersion term, so can put a state that dispersion binds, as it does a large adsorbed molecule, far too high. The methods' agreement is therefore also counted without it."], "members": [{"member": "AlSb, at two bonded surface atoms (Al–H and Sb–H)", "r²SCAN+rVV10": 0.09, "HSE06-D3(BJ)": 0.16, "rev-vdW-DF2": -0.01, "RPBE": -0.18, "ωB97M-V": 0.19}, {"member": "Al₀.₅Ga₀.₅As, at two bonded surface atoms (Ga–H and As–H)", "note": "Its own record lists a doubt.", "r²SCAN+rVV10": 0.16, "HSE06-D3(BJ)": 0.2, "rev-vdW-DF2": -0.01, "RPBE": -0.19, "ωB97M-V": 0.21}, {"member": "GaAs, at two bonded surface atoms (Ga–H and As–H)", "note": "Its own record lists a doubt.", "r²SCAN+rVV10": 0.17, "HSE06-D3(BJ)": 0.22, "rev-vdW-DF2": 0.0, "RPBE": -0.18, "ωB97M-V": 0.23}, {"member": "GaSb, at two bonded surface atoms (Ga–H and Sb–H)", "r²SCAN+rVV10": -0.02, "HSE06-D3(BJ)": 0.04, "rev-vdW-DF2": -0.18, "RPBE": -0.33, "ωB97M-V": 0.08}, {"member": "InAs, at two bonded surface atoms (In–H and As–H)", "r²SCAN+rVV10": -0.07, "HSE06-D3(BJ)": 0.0, "rev-vdW-DF2": -0.21, "RPBE": -0.37, "ωB97M-V": 0.05}, {"member": "InP, at two bonded surface atoms (In–H and P–H)", "note": "Its own record lists a doubt.", "r²SCAN+rVV10": 0.28, "HSE06-D3(BJ)": 0.35, "rev-vdW-DF2": 0.16, "RPBE": 0.0, "ωB97M-V": 0.38}, {"member": "InSb, at two bonded surface atoms (In–H and Sb–H)", "r²SCAN+rVV10": -0.32, "HSE06-D3(BJ)": -0.25, "rev-vdW-DF2": -0.43, "RPBE": -0.58, "ωB97M-V": -0.18}, {"member": "In₀.₅Ga₀.₅As, at two bonded surface atoms (Ga–H and As–H)", "note": "Its own record lists a doubt.", "r²SCAN+rVV10": 0.08, "HSE06-D3(BJ)": 0.13, "rev-vdW-DF2": -0.08, "RPBE": -0.25, "ωB97M-V": 0.13}, {"member": "In₀.₅Ga₀.₅P, at two bonded surface atoms (Ga–H and P–H)", "note": "Its own record lists a doubt.", "r²SCAN+rVV10": 0.39, "HSE06-D3(BJ)": 0.44, "rev-vdW-DF2": 0.26, "RPBE": 0.08, "ωB97M-V": 0.43}], "agreement": {"margin": 0.03, "all methods but RPBE": {"on_each_member's_sign": {"agree": 3, "disagree": 3, "too_close_to_tell": 3}, "on_each_pair's_order": {"agree": 31, "disagree": 0, "too_close_to_tell": 5}}, "all methods": {"on_each_member's_sign": {"agree": 2, "disagree": 6, "too_close_to_tell": 1}, "on_each_pair's_order": {"agree": 31, "disagree": 0, "too_close_to_tell": 5}}, "HSE06-D3(BJ) against r²SCAN+rVV10": {"on_each_member's_sign": {"agree": 7, "disagree": 0, "too_close_to_tell": 2}, "on_each_pair's_order": {"agree": 34, "disagree": 0, "too_close_to_tell": 2}, "mean_difference": 0.0589, "mean_absolute_difference_as_percent_of_the_mean_size": 33.5, "mean_absolute_difference_in_changes_between_members_as_percent_of_their_mean_size": 5.5}, "rev-vdW-DF2 against r²SCAN+rVV10": {"on_each_member's_sign": {"agree": 4, "disagree": 1, "too_close_to_tell": 4}, "on_each_pair's_order": {"agree": 31, "disagree": 0, "too_close_to_tell": 5}, "mean_difference": -0.14, "mean_absolute_difference_as_percent_of_the_mean_size": 79.7, "mean_absolute_difference_in_changes_between_members_as_percent_of_their_mean_size": 13.1}, "ωB97M-V against r²SCAN+rVV10": {"on_each_member's_sign": {"agree": 7, "disagree": 1, "too_close_to_tell": 1}, "on_each_pair's_order": {"agree": 32, "disagree": 0, "too_close_to_tell": 4}, "mean_difference": 0.0844, "mean_absolute_difference_as_percent_of_the_mean_size": 48.1, "mean_absolute_difference_in_changes_between_members_as_percent_of_their_mean_size": 17.2}, "RPBE against r²SCAN+rVV10": {"on_each_member's_sign": {"agree": 3, "disagree": 4, "too_close_to_tell": 2}, "on_each_pair's_order": {"agree": 32, "disagree": 0, "too_close_to_tell": 4}, "mean_difference": -0.307, "mean_absolute_difference_as_percent_of_the_mean_size": 174.7, "mean_absolute_difference_in_changes_between_members_as_percent_of_their_mean_size": 16.3}}}]}